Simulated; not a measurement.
{"formula": "Mg6AgIn3", "space_group": "P2_1/m", "property": "relaxed structure and formation energy", "method": {"name": "r²SCAN", "program": "dft", "known_error": "On alloys and other crystals with few anions or none in our tests, it missed measured formation enthalpies by 0.05 eV per atom and volumes by 1.5% on average. Its competing phases and elements may have used any of our builds. Put on one zero, their energies agreed within 0.13 meV per atom in nine of ten, but about one magnetic run in fifty ended in another state."}, "notes": ["A learned potential took the relaxation's first steps, and DFT finished it. No distortion of lower symmetry was looked for, except any that an order of spins or orbitals brings, so the crystal may be unstable against one.", "The hull is built from a list of measured and predicted phases of these elements, in the same method. Most of those were relaxed by a learned potential and then loosely by DFT, which in a few left the potential's cell as it was.", "In our tests the cohesive energies of 22 transition metals missed by 0.4 eV per atom on average, and a compound carries its elements' errors in proportion.", "The states at the Fermi level are averaged over about 0.1 eV.", "A label such as Mg1 counts that element's sites, in the structure's order.", "The formation energy is relative to hcp Mg, fcc Ag and tetragonal In.", "Our list of phases has no other structure of this formula, so none was compared."], "structure": {"cell": {"a": 9.77, "b": 4.432, "c": 10.003, "beta": 91.98}, "sites": [["Mg", "2e", 0.0519, 0.25, 0.3918], ["Mg", "2e", 0.1477, 0.25, 0.6983], ["Mg", "2e", 0.2237, 0.25, 0.9941], ["Mg", "2e", 0.4494, 0.25, 0.5986], ["Mg", "2e", 0.6574, 0.25, 0.1977], ["Mg", "2e", 0.8673, 0.25, 0.8193], ["Ag", "2e", 0.944, 0.25, 0.1141], ["In", "2e", 0.3494, 0.25, 0.2951], ["In", "2e", 0.5472, 0.25, 0.9002], ["In", "2e", 0.7565, 0.25, 0.499]], "relaxed_in": "r²SCAN", "before_relaxation": {"source": "a calculated one from the Alexandria database", "space_group": "P2_1/m", "cell": {"a": 9.768, "b": 4.517, "c": 10.138, "beta": 93.5}, "sites": [["Mg", "2e", 0.0514, 0.25, 0.3908], ["Mg", "2e", 0.1494, 0.25, 0.6962], ["Mg", "2e", 0.2185, 0.25, 0.9929], ["Mg", "2e", 0.4494, 0.25, 0.6], ["Mg", "2e", 0.6577, 0.25, 0.1959], ["Mg", "2e", 0.8725, 0.25, 0.8237], ["Ag", "2e", 0.9415, 0.25, 0.1177], ["In", "2e", 0.3465, 0.25, 0.2898], ["In", "2e", 0.5493, 0.25, 0.9018], ["In", "2e", 0.7569, 0.25, 0.5009]]}}, "values": {"formation_energy_eV_per_atom": -0.111, "energy_above_hull_meV_per_atom": 36, "cohesive_energy_eV_per_atom": 2.14, "band_gap_eV": 0.0, "states_at_fermi_level_per_eV_per_atom": 0.36, "unenhanced_sommerfeld_coefficient_mJ_per_K2_per_mol_of_atoms": 0.86, "density_g_per_cm3": 4.59, "volume_Å3_per_atom": 21.65, "magnetic_order": "none", "dimensions_of_bonding": 3, "is_polar": false, "nearest_neighbours_Å": {"Mg–Ag": 2.94, "Mg–Mg": 3.03, "Mg–In": 3.08}, "neighbours": {"Mg1": "1 Ag at 2.94 Å, 7 Mg at 3.07 to 3.28 Å and 4 In (2 at 3.08, 1 at 3.09 and 1 at 3.11 Å) [cuboctahedron]", "Mg2": "8 Mg at 3.03 to 3.17 Å, 2 Ag at 3.06 Å and 2 In at 3.13 Å [cuboctahedron]", "Mg3 and Mg6": "3 Ag at 2.94 to 3.02 Å, 5 Mg at 3.03 to 3.18 Å and 4 In at 3.21 to 3.35 Å", "Mg4": "7 In at 3.12 to 3.19 Å and 5 Mg (1 at 3.14, 2 at 3.15 and 2 at 3.21 Å) [cuboctahedron]", "Mg5": "1 Ag at 2.95 Å, 6 Mg (2 at 3.08, 2 at 3.18 and 2 at 3.21 Å) and 5 In (2 at 3.12, 2 at 3.13 and 1 at 3.19 Å) [cuboctahedron]", "Ag": "10 Mg at 2.94 to 3.06 Å and 2 Ag at 3.39 Å [cuboctahedron]", "In1": "8 Mg at 3.09 to 3.25 Å and 4 In (2 at 3.14 and 2 at 3.22 Å) [cuboctahedron]", "In2": "8 Mg at 3.12 to 3.33 Å and 4 In at 3.14 Å [cuboctahedron]", "In3": "10 Mg at 3.08 to 3.35 Å and 2 In at 3.22 Å [cuboctahedron]"}, "lowest_mixture_of_other_formulas": [{"formula": "Mg2In", "space_group": "P-62m", "share_of_atoms": 0.6, "formation_energy_eV_per_atom": -0.13, "structure_is_from": "the Materials Project"}, {"formula": "MgIn", "space_group": "P4/mmm", "share_of_atoms": 0.2, "formation_energy_eV_per_atom": -0.136, "structure_is_from": "the Materials Project"}, {"formula": "MgAg", "space_group": "Pm-3m", "share_of_atoms": 0.2, "formation_energy_eV_per_atom": -0.212, "structure_is_by_analogy": true}], "energy_above_that_mixture_meV_per_atom": 36}, "notes_on_the_results": {"notes": ["The relaxed crystal is itself among the listed phases, one from Alexandria.", "No moments survive from a start with parallel spins."]}, "run_times": {"relaxation_and_ground_state": ["The learned potential PET-MAD, first guess at the structure, which DFT may not use (20 atoms): 11 s on 4 vCPUs (AMD EPYC).", "r²SCAN single point (20 atoms, 24 k-points, spin-polarised): 3 s on one H100 GPU.", "r²SCAN single point, 2 runs (20 atoms): 24 s (72 k-points, spin-polarised, light settings) and 36 s (216 k-points) on 16 vCPUs (Intel Xeon).", "r²SCAN single point (20 atoms, 72 k-points, light settings): 15 s on 4 vCPUs (AMD EPYC 9R45).", "r²SCAN relaxation (20 atoms, 90 k-points, 5 steps): 34 s on 16 vCPUs (Intel Xeon).", "r²SCAN single point with band energies (20 atoms, 108 k-points, bands at 179 k-points): 4.0 min on 16 vCPUs (Intel Xeon).", "Together these used 91 vCPU-minutes and 3 s of an H100."]}}